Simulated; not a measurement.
{"formula": "Ca2Pd7Si4", "space_group": "Pmn2_1", "property": "electric field gradients and quadrupole couplings", "method": {"name": "r²SCAN", "program": "our DFT code", "known_error": "In our tests on 74 crystals, 83 quadrupole couplings of various elements lay typically 10% from the measured ones, and within 25% four times in five, though small ones can be far off."}, "notes": ["The gradients are for atoms at rest. Vzz is the tensor's principal value of largest size. A coupling is the size of eQVzz/h, for the isotope's tabulated quadrupole moment Q (Stone, IAEA, INDC(NDS)-0833, 2021). A site's number counts its element's sites in the structure's order."], "caution": "Some of these results are doubtful; see the notes after them.", "values": {"sites": {"Ca1": {"Vzz_1e21_V_per_m2": 1.37, "asymmetry": 0.78, "Vzz_axis": "at 51° to its shortest bond (to Si)", "isotope": "43Ca", "quadrupole_coupling_size_MHz": 1.35, "highest_NQR_line_MHz": 0.271}, "Ca2": {"Vzz_1e21_V_per_m2": 1.17, "asymmetry": 0.56, "Vzz_axis": "at 78° to its shortest bond (to Si)", "isotope": "43Ca", "quadrupole_coupling_size_MHz": 1.15, "highest_NQR_line_MHz": 0.239}, "Pd1": {"Vzz_1e21_V_per_m2": -4.84, "asymmetry": 0.03, "isotope": "105Pd", "quadrupole_coupling_size_MHz": 77.2, "highest_NQR_line_MHz": 23.2}, "Pd2": {"Vzz_1e21_V_per_m2": -5.56, "asymmetry": 0.45, "isotope": "105Pd", "quadrupole_coupling_size_MHz": 88.7, "highest_NQR_line_MHz": 25.6}, "Pd3": {"Vzz_1e21_V_per_m2": 2.09, "asymmetry": 0.43, "isotope": "105Pd", "quadrupole_coupling_size_MHz": 33.4, "highest_NQR_line_MHz": 9.68}, "Pd4": {"Vzz_1e21_V_per_m2": -4.0, "asymmetry": 0.4, "isotope": "105Pd", "quadrupole_coupling_size_MHz": 63.9, "highest_NQR_line_MHz": 18.6}, "Pd5": {"Vzz_1e21_V_per_m2": 3.4, "asymmetry": 0.21, "isotope": "105Pd", "quadrupole_coupling_size_MHz": 54.3, "highest_NQR_line_MHz": 16.1}, "Pd6": {"Vzz_1e21_V_per_m2": -4.95, "asymmetry": 0.76, "isotope": "105Pd", "quadrupole_coupling_size_MHz": 78.9, "highest_NQR_line_MHz": 21.7}, "Pd7": {"Vzz_1e21_V_per_m2": -4.45, "asymmetry": 0.37, "isotope": "105Pd", "quadrupole_coupling_size_MHz": 71.1, "highest_NQR_line_MHz": 20.8}, "Si1": {"Vzz_1e21_V_per_m2": 2.72, "asymmetry": 0.65}, "Si2": {"Vzz_1e21_V_per_m2": -1.97, "asymmetry": 0.34}, "Si3": {"Vzz_1e21_V_per_m2": -1.76, "asymmetry": 0.71}, "Si4": {"Vzz_1e21_V_per_m2": 2.86, "asymmetry": 0.7}}}, "structure": {"cell": {"a": 3.94, "b": 9.863, "c": 11.213}, "sites": [["Ca", "2a", 0, 0.049, 0], ["Ca", "2a", 0, 0.4439, 0.2264], ["Pd", "2a", 0, 0.079, 0.6936], ["Pd", "2a", 0, 0.192, 0.4246], ["Pd", "2a", 0, 0.3986, 0.931], ["Pd", "2a", 0, 0.441, 0.5341], ["Pd", "2a", 0, 0.7461, 0.1043], ["Pd", "2a", 0, 0.7819, 0.3463], ["Pd", "2a", 0, 0.805, 0.7378], ["Si", "2a", 0, 0.0286, 0.2733], ["Si", "2a", 0, 0.3146, 0.7273], ["Si", "2a", 0, 0.6525, 0.9129], ["Si", "2a", 0, 0.6884, 0.5463]], "relaxed_in": "r²SCAN", "starting_structure": "a guess, made by putting other elements into another crystal's structure, and relaxing or resizing it with learned potentials"}, "ground_state": {"method": "r²SCAN", "program": "our DFT code", "energy_above_hull_meV_per_atom": 0, "magnetic_order": "none"}, "notes_on_the_results": {"notes": ["The gradient at Pd1, Pd2, Pd3, Pd4, Pd5, Pd6 and Pd7 is what is left of large parts that cancel. In our repeats of gradients over 0.3 × 10²¹ V/m² that passed our other checks, our DFT code's and VASP's sizes differed by over a quarter at 3 of 36 sites of Pd and 12 of 55 of Pt.", "At Pd1, Pd2, Pd3, Pd4, Pd5, Pd6, Pd7, Si1, Si2, Si3 and Si4, a coarser mesh of k-points may change the gradient by up to a quarter, or by 0.04 × 10²¹ V/m² where it is small."]}, "run_times": {"this_property": ["Our DFT code, r²SCAN single point with electric field gradients, 2 runs (26 atoms): 33 s (126 k-points) and 44 s (240 k-points) on 16 vCPUs (AMD EPYC)."]}}